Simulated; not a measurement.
{"formula": "Mg0.5Pd0.5F2", "space_group": "P4_2/mnm", "property": "random alloy", "of": {"alloy": "Mg1-xPdxF2", "x": 0.5}, "method": {"name": "r²SCAN on a special quasirandom cell of 60 atoms, at 0 K and without the entropy of mixing; the gap is HSE06's without spin–orbit coupling, from that cell's highest filled level to its lowest empty one", "program": "The DFT code, and icet 4.0 for the arrangement", "known_error": "In our one test on a magnet of a 4d or 5d metal HSE06's gap was about 2 eV wider than the measured one, and in 44 magnetic insulators of 3d metals it missed by 0.7 eV on average."}, "notes": ["The gap is that of one small arrangement, whose outermost levels may lie on a few atoms, so it can differ in a larger cell.", "Without a U, r²SCAN's gap in a compound with moments on an open d shell can be several times too narrow, or missing.", "r²SCAN can choose the wrong magnetic order for an end member, or give one to a crystal that really has none.", "The distances are means over each shared site's 6 nearest atoms.", "The formation energy is relative to hcp Mg, fcc Pd (ferromagnetic in r²SCAN, unlike the real metal; the moments lower that metal by about 10 meV per Pd atom) and F₂ molecules.", "The PdF₂ on the hull lies 2 meV per atom below its usual form, which is in space group P4_2/mnm (COD 2310524)."], "values": {"band_gap_eV": 3.61, "mixing_energy_meV_per_atom": 28.9, "interaction_parameter_eV_per_shared_site": 0.346, "formation_energy_eV_per_atom": -2.594, "net_spin_moment_μB_per_atom": 0.0, "mean_sizes_of_spin_moments_in_atomic_spheres_μB": {"Pd": 1.38, "F": 0.05}, "density_g_per_cm3": 4.59, "volume_Å3_per_atom": 12.48, "volume_above_vegards_law_percent": 0.8, "mean_nearest_neighbour_distances_Å": {"Mg–F": 2.02, "Pd–F": 2.16}}, "structure": {"cell": {"a": 4.827, "c": 3.213}, "sites": [[{"Mg": 0.5, "Pd": 0.5}, "2a", 0, 0, 0], ["F", "4f", 0.3038, 0.3038, 0]], "relaxed_in": "r²SCAN", "starting_structure": "one between the relaxed MgF2 and PdF2, both begun in the structure of MgF2, which is a measured one from the Crystallography Open Database"}, "ground_state": {"method": "r²SCAN", "program": "dft", "energy_above_hull_meV_per_atom": 29}, "notes_on_the_results": {"notes": ["The cell's spins were started in the antiferromagnetic order that was found for PdF2. No other start was tried, so a lower state may exist, and a real alloy's spins may be disordered. The mixing energy is taken from each end member's own lowest state, which for MgF2 has no moments.", "The structure is the supercell's average, in MgF2's symmetry, and the atoms lie up to 0.24 Å from its sites. A learned potential took the relaxation's first steps, and DFT finished it.", "Another structure of this formula, one built by analogy with a form of CaPdF₄, in space group I4/mcm, lies 111 meV per atom above the crystal."]}, "run_times": {"this_property": ["r²SCAN single point, 2 runs (6 atoms): 7 s (588 k-points) and 17 s (128 k-points, spin-polarised) on 4 vCPUs (Intel Xeon).", "r²SCAN relaxation (6 atoms, 128 k-points, 5 steps): 10 s on 4 vCPUs (Intel Xeon).", "r²SCAN single point with band energies, 2 runs (6 atoms, 128 k-points): 6 s (bands at 3 k-points) and 11 s (bands at 108 k-points) on 4 vCPUs (Intel Xeon).", "The learned potential PET-MAD, first guess at the structure, which DFT may not use (6 atoms): 16 s on 4 vCPUs (AMD EPYC).", "r²SCAN single point, 22 runs: from 5 s (6 atoms, 128 k-points, light settings) to 25 s (24 atoms, 32 k-points, spin-polarised, light settings) on 4 vCPUs (Intel Xeon), summing to 4.3 min.", "r²SCAN single point, 2 runs (spin-polarised): 13 s (24 atoms, 32 k-points, light settings) and 3.3 min (60 atoms, 48 k-points) on 16 vCPUs (Intel Xeon).", "r²SCAN relaxation, 5 runs (spin-polarised): from 10 s (6 atoms, 175 k-points, 2 steps) to 23 s (6 atoms, 216 k-points, 6 steps) on 4 vCPUs (Intel Xeon), summing to 88 s.", "r²SCAN relaxation (60 atoms, 18 k-points, spin-polarised, 4 steps): 2.4 min on 16 vCPUs (Intel Xeon).", "r²SCAN single point with band energies, 3 runs (6 atoms, 432 k-points, spin-polarised): from 17 s (bands at 13 k-points) to 28 s (bands at 138 k-points) on 4 vCPUs (Intel Xeon), summing to 66 s.", "r²SCAN single point with band energies, 3 runs (60 atoms, 48 k-points, spin-polarised): from 4.5 min (bands at 15 k-points) to 5.8 min (bands at 69 k-points) on 16 vCPUs (Intel Xeon), summing to 15 min.", "The learned potential PET-OMat, relaxations of the shaken end members, with the choice of their supercell (60 atoms): 26 s on 4 vCPUs (AMD EPYC).", "icet and the learned potential PET-OMat, search for a special quasirandom structure, and its relaxation to start DFT from (60 atoms): 36 s on 4 vCPUs (AMD EPYC).", "HSE06 single point with band energies (60 atoms, 8 k-points, bands at 2 k-points, spin-polarised): 4.7 min on 32 vCPUs (Intel Xeon).", "Together these used 8.8 vCPU-hours.", "Its runs, timed or not, include those on its pure end members."]}}